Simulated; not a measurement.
{"formula": "K2YPaSe4", "space_group": "P2/m", "property": "band gap", "method": {"name": "HSE06, without phonons or spin–orbit coupling", "program": "dft", "known_error": "In our tests HSE06 left no gap in two magnets that are measured to have one of about 1 eV or more."}, "notes": ["The calculation keeps the crystal's symmetry, so it could miss a gap that needs orbitals or charges to order, or atoms to pair.", "The remaining notes are on the crystal's structure and ground state.", "Few compounds of Pa have been made, so a missing competing phase is likelier than usual.", "A partly filled 5f shell has several states in r²SCAN, and a calculation can end in one that is up to 0.1 eV per atom above the lowest, with another gap and another ranking of the magnetic orders.", "r²SCAN puts the filled 5f levels of protactinium too high and the empty ones too low, which can close a gap.", "r²SCAN+rVV10 can give a metal moments that are too large, or that the real one lacks, and can choose the wrong order."], "caution": "The crystal's structure or ground state is in some doubt; see the notes after the results.", "structure": {"cell": {"a": 7.319, "b": 4.162, "c": 7.976, "beta": 107.39}, "sites": [["K", "1a", 0, 0, 0], ["K", "1e", 0.5, 0.5, 0], ["Y", "1f", 0, 0.5, 0.5], ["Pa", "1g", 0.5, 0, 0.5], ["Se", "2m", 0.2335, 0, 0.7103], ["Se", "2n", 0.2564, 0.5, 0.286]], "relaxed_in": "r²SCAN+rVV10", "starting_structure": "a calculated one from the Alexandria database"}, "values": {"band_gap_eV": 0.0}, "ground_state": {"method": "r²SCAN+rVV10", "program": "dft", "energy_above_hull_meV_per_atom": 32, "band_gap_eV": 0.0, "band_gap_with_spin_orbit_eV": 0.0, "magnetic_order": "antiferromagnetic"}, "notes_on_the_results": {"notes": ["The remaining notes are on the crystal's structure and ground state.", "The ground state's moments on protactinium are the spins alone, without the orbital moments that spin–orbit coupling brings. The real moments on protactinium, and their order, may be quite different, or they may vanish."]}, "run_times": {"this_property": ["HSE06 single point with band energies, 2 runs (16 atoms, 40 k-points, bands at 6 k-points, spin-polarised): 13 to 15 min each on 32 vCPUs (Intel Xeon).", "PBEsol+U single point, 4 runs (16 atoms, 6 k-points, spin-polarised): 8 to 88 s each on 4 vCPUs, summing to 2.7 min.", "PBEsol+U search for the lowest filling of the orbitals (16 atoms, 6 k-points, spin-polarised, light settings): 2.3 min on 4 vCPUs (AMD EPYC).", "Together these used 15 vCPU-hours."]}}